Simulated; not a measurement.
{"formula": "TiCo3B2", "space_group": "P6/mmm", "property": "magnetic ground state among collinear orders", "method": {"name": "r²SCAN", "program": "dft", "known_error": "On metals of V to Ni other than oxides and halides in our tests, it told rightly whether a magnet has a net moment or is an antiferromagnet in 82 of 96, made strong magnets' net moments 14% too large on average, and gave moments to 13 of 22 that have no magnetic order. Its competing phases and elements may have used any of our builds. Put on one zero, their energies agreed within 0.13 meV per atom in nine of ten, but about one magnetic run in fifty ended in another state."}, "notes": ["The moments are spins alone, and a site's is that within a sphere whose radius is about 0.4 of its atom's shortest bond.", "r²SCAN puts the magnetic metals Cr, Fe and Co too low in energy beside many of their compounds, so one that has been made can seem unstable, most of all where that element is among its competing phases.", "Plain r²SCAN's moments in the antiferromagnetic metals that we tested were about right where the measured ones are large, but 1 to 2 μB too high where those are about 2 μB or less. Plain r²SCAN also gives moments, small or large, to many metals that have no magnetic order."], "caution": "Some of these results are doubtful; see the notes after them.", "values": {"magnetic_order": "antiferromagnetic", "kind_of_order_is_decided_in_this_method": false, "net_moment_μB_per_formula_unit": 0.0, "site_moments_μB": {"Ti": [0.3, -0.3], "Co": [0.52, -0.52, 0.0]}, "list_of_orders": [{"order": "the ground state's order (spins opposed in all of the Co–Ti pairs at 4.39 Å)", "energy_meV_per_magnetic_atom": -1.3}, {"order": "parallel spins (no moment on Co)", "energy_meV_per_magnetic_atom": 0}, {"order": "no moments", "energy_meV_per_magnetic_atom": 16.2}]}, "structure": {"cell": {"a": 4.797, "c": 2.892}, "sites": [["Ti", "1a", 0, 0, 0], ["Co", "3g", 0.5, 0, 0.5], ["B", "2c", "1/3", "2/3", 0]], "relaxed_in": "r²SCAN", "starting_structure": "a calculated one from the Alexandria database"}, "ground_state": {"method": "r²SCAN", "program": "dft", "energy_above_hull_meV_per_atom": 189}, "notes_on_the_results": {"notes": ["By their coarse meshes of k-points, the list's energies can be several meV off.", "Another structure of this formula, one built by analogy in space group R-3m, lies 65 meV per atom below the crystal.", "The magnetic order is undecided, since the lowest states are too close to rank with confidence. One of them has a net moment of 0.6 μB per formula unit, and the values are for another. Spins are parallel out to 2.89 Å, and opposed in all of the Co–Ti pairs at 4.40 Å and in 2/3 of the Co–Co pairs at 4.80 Å. The spins form alternating (100) layers, 4.2 Å apart.", "This is the lowest state found from six collinear starts. The list's distances and energies, per magnetic atom, are from rougher runs with fewer k-points, on the structure relaxed from parallel spins. With the two compared states relaxed and with the full k-points, this state lies 2.3 meV per magnetic atom below parallel spins. The atoms that count as magnetic here are all of the Ti and 1/3 of the Co.", "In its magnetic order, a distortion shifts atoms by up to 0.01 Å, which is averaged out in the structure that is given."]}}